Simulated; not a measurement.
{"title": "H₂O(g) → OH* + H*, at an atom of a step's edge and the lower terrace's nearest (bare C and bare Si) on otherwise H-covered 4H-SiC(0001) with bilayer steps", "sort": "dissociative adsorption", "process": "epitaxy on 4H-SiC from the vapour, or its doping, pretreatment or contamination", "equation": "H₂O(g) → OH* + H*", "surface": "H-covered 4H-SiC(0001) with bilayer steps: the face that ends in Si, with a strip of the top bilayer, four zigzag chains wide, that runs along ⟨11-20⟩ and repeats every eight. The slab is two atomic layers thinner between the strips. The site is at the edge that ends in atoms with one dangling bond each. At the other edge, a top atom of Si is bonded to the lower terrace, and one of C bears two H. The terraces are far narrower than an off-axis wafer's, and only one of the polytype's two sorts of bilayer is on top. Each dangling bond bears H, except at the reacting site. The site is an atom of a step's edge and the lower terrace's nearest (C and Si), which are bare. What it costs to uncover a site isn't counted. In the equation, * marks a group on the surface.", "molecules": ["water"], "series": [{"series": "dissociative adsorption, as the reaction changes (crystal: 4H-SiC; face: (0001) with bilayer steps; cover of the other sites: H; at an atom of a step's edge and the lower terrace's nearest (bare C and bare Si))", "what_changes": "the reaction", "here": "H₂O(g) → OH* + H*"}, {"series": "dissociative adsorption, as the site changes (reaction: H₂O(g) → OH* + H*; crystal: 4H-SiC; face: (0001) with bilayer steps; cover of the other sites: H)", "what_changes": "the site", "here": "at an atom of a step's edge and the lower terrace's nearest (bare C and bare Si)"}, {"series": "dissociative adsorption, as the face changes (reaction: H₂O(g) → OH* + H*; crystal: 4H-SiC; cover of the other sites: H; site: an atom of a step's edge and the lower terrace's nearest)", "what_changes": "the face", "here": "(0001) with bilayer steps, at an atom of a step's edge and the lower terrace's nearest (bare C and bare Si)"}], "method": {"slab": "The slab has 6 atomic layers, and was built at the bulk's r²SCAN+rVV10 lattice constants. Its lowest two layers are held, as is the underside's ending of H. The top's reconstruction and cover were chosen, and weren't tested against others. For this record DFT relaxed all but the 96 held atoms of the slab's 222 (Si₈₀C₈₀H₆₂), in a periodic cell of 12.30 by 21.30 Å at 90° (2.62 nm²) that is 22.5 Å high.", "dft": "Plane-wave PAW DFT in our DFT code, with a cutoff of 540 eV (around which the plane waves fade out), the single k-point (0.25, 0.25), Gaussian smearing of 0.02 eV and a dipole correction. Each gas is one molecule in a box, at the same cutoff. Structures were converged on r²SCAN+rVV10's own forces, to 0.03 eV/Å unless a doubt says otherwise, by our optimiser, in which a learned potential only chooses the next point. Each energy is then a single point with a search for lower electronic states, magnetic ones included. The values in HSE06-D3(BJ), rev-vdW-DF2 and RPBE are such single points on r²SCAN+rVV10's structures, and not those methods' own minima or saddles. RPBE has no dispersion term, so can put a state that dispersion binds, as it does a large adsorbed molecule, far too high. The values on a finer k-mesh are single points on the same structures. VASP 6.6.1 repeated r²SCAN+rVV10's single points, with its own PAW datasets and a cutoff of 600 eV.", "search": "Paths were searched with the potential PET-MAD (PET-MAD-S 1.6, learned from r²SCAN without spin), with D3(BJ) added. From 2 choices of reacting atoms it relaxed 240 poses with the bonds half made, tried to climb from 16 of them to saddles, and drove the bonds from 30 other starts, and found 17 paths, repeats included. The choices were of these sorts: OH goes to the C atom and H to the Si atom; OH goes to the Si atom and H to the C atom. DFT puts this surface lowest with opposed spins on its two bare atoms, but the potential knows no spin and searched on the closed shell's structure, so a radical's route could have been missed. One of the lowest paths was then tried in DFT. A lower path, or another reaction altogether, may exist. Any barrier between the gas and the path's start wasn't searched for in DFT.", "zero_point_terms": "They are harmonic, from the vibrations of 13 atoms at and around the reacting bonds, with all the others held. Each is for r²SCAN+rVV10's own states, and needn't suit a method whose value is between others."}, "known_errors": ["This sort of step missed our check against measurements. Against 3 measured activation energies of hydrides' and HCl's sticking on Si(001) and Ge(001), with zero-point terms added and the lowest of our mechanisms for each, r²SCAN+rVV10 was off by 0.33 eV on average (98% of their mean size), and too low in each. On the same structures the error was 0.26 eV (77%) in HSE06-D3(BJ), 0.21 eV (62%) in rev-vdW-DF2, 0.19 eV (57%) in RPBE. An apparent activation energy of sticking is only a rough measure of the saddle's energy from the gas.", "In 94 random steps of this kind, a second search with two to four times the tries found a path more than 0.1 eV lower, or one with no barrier, in 6, where barriers averaged 1.0 eV. Six slower ones hadn't ended, and neither search can find a mechanism that wasn't among its routes.", "On our structures, mostly of non-metals, VASP's single points repeated 133 of r²SCAN+rVV10's barriers to 0.008 eV on average (1% of their mean size), and 159 reaction energies to 0.012 eV (1%). A finer k-mesh moved such values by under 0.01 eV on average (under 1%), and by 0.17 eV at most.", "Energies are electronic ones, extrapolated to no smearing, with no zero-point, thermal or entropy terms and no spin–orbit coupling. They hold for this slab and coverage, and the slab's size wasn't varied for this case."], "reacting_bonds": {"site_and_mechanism": "OH goes to the Si atom and H to the C atom", "bonds_to_form": ["O223–Si50", "H224–C30"], "bonds_to_break": ["O223–H224"]}, "outcome": "No barrier was found along this path. DFT followed it downhill to the reacted state. It starts 0.15 eV below the reactants apart, with the gas's nearest atom 2.7 Å from one of the surface's.", "values": [{"quantity": "barrier from the path's start to its end", "definition": "No saddle was found, in r²SCAN+rVV10. The other methods didn't test that.", "eV": {"r²SCAN+rVV10": 0.0}}, {"quantity": "reaction energy", "definition": "The energy of the path's end less that of the reactants apart. It's negative where the step releases energy. The product is the minimum in which this path ends, and may not be the lowest.", "eV": {"r²SCAN+rVV10": -4.67, "HSE06-D3(BJ)": -4.77, "rev-vdW-DF2": -4.52, "RPBE": -3.93, "r²SCAN+rVV10 on a finer k-mesh": -4.67, "r²SCAN+rVV10 in VASP": -4.67}, "agreement": "The slab's 3 methods with dispersion agree on the sign, and span 0.25 eV, or 5% of r²SCAN+rVV10's value. RPBE, without dispersion, has the same sign as r²SCAN+rVV10.", "zero_point_term_to_add_eV": {"r²SCAN+rVV10": 0.13}}], "states": {"about": "All of these are r²SCAN+rVV10's, unless a key names another method. An atom's number is its place in the cell, and a bonded neighbour is any atom within about 1.3 times the sum of the covalent radii, which at a saddle can be a mere contact. Energies count from the surface before the step, with any arriving gas far away. Stiff vibrations are the harmonic ones above 1300 cm⁻¹, of the atoms around the reacting bonds alone. Bader's charges are left out where their basins were doubtful, and on a slab with covalent bonds between like atoms, where their signs can mislead. Löwdin's are on another scale, and are too positive by the electrons that their orbitals miss, as their mean shows. Atoms' moments are Hirshfeld's. A slab's gap and edges are those of the whole thin slab at its k-points, surface states and underside included, so they aren't the material's own. Those points omit Γ, so they can overstate even the slab's gap, and serve only to compare states. Where a molecule has no bound empty level, its LUMO is a state of its box. The dipole is the whole cell's, and is positive where its positive end is on top.", "in_order": [{"state": "the surface before the step", "is": "a minimum", "stiff_vibrations_per_cm": [2176, 2184], "bonded_neighbours_Å": {"C30": "Si46 1.84, Si14 1.84, Si15 1.85", "Si50": "C82 1.88, C86 1.88, C85 1.88"}, "loewdin_charges_e": {"C30": -0.8, "Si50": 0.83, "mean of all atoms": 0.04}, "moments_muB": {"cell": 0.0, "C30": 0.57, "Si50": -0.55}, "gap_eV": {"r²SCAN+rVV10": 1.09, "HSE06-D3(BJ)": 1.58}, "band_edges_from_the_vacuum_eV": {"r²SCAN+rVV10": {"highest_filled": -5.36, "lowest_empty": -4.27}, "HSE06-D3(BJ)": {"highest_filled": -5.56, "lowest_empty": -3.98}}, "dipole_e_Å": -2.43}, {"state": "the arriving gas", "is": "a molecule of H₂O", "lengths_Å": {"O223–H224": 0.96}, "stiff_vibrations_per_cm": [1642, 3812, 3915], "bonded_neighbours_Å": {"O223": "H224 0.96, H225 0.96", "H224": "O223 0.96"}, "loewdin_charges_e": {"O223": -0.73, "H224": 0.43, "mean of all atoms": 0.04}, "homo_lumo_gap_eV": {"r²SCAN+rVV10": 7.22, "HSE06-D3(BJ)": 7.97}}, {"state": "the path's start", "is": "no minimum, but the point from which DFT's free relaxation began, as the potential's search placed it", "energy_eV": -0.15, "lengths_Å": {"O223–Si50": 4.33, "H224–C30": 3.09, "O223–H224": 0.96}}, {"state": "the path's end", "is": "a minimum", "energy_eV": -4.67, "lengths_Å": {"O223–Si50": 1.66, "H224–C30": 1.1, "O223–H224": 2.43}, "stiff_vibrations_per_cm": [2170, 2178, 3029, 3828], "bonded_neighbours_Å": {"C30": "H224 1.10, Si15 1.87, Si14 1.87, Si46 1.88", "Si50": "O223 1.66, C82 1.87, C85 1.87, C86 1.88", "O223": "H225 0.96, Si50 1.66", "H224": "C30 1.10"}, "loewdin_charges_e": {"C30": -0.95, "Si50": 1.33, "O223": -0.75, "H224": 0.22, "mean of all atoms": 0.04}, "gap_eV": {"r²SCAN+rVV10": 3.38, "HSE06-D3(BJ)": 4.0}, "dipole_e_Å": -2.35}]}, "structures": {"about": "Positions in Å of the reacting groups and the atoms that hold them, with the vacuum along +z. The slab is periodic in its plane, so two bonded atoms may be printed a cell apart. The minima and saddles are r²SCAN+rVV10's.", "the path's start": "Si14 3.06 8.79 12.76; Si15 6.15 8.79 12.75; C30 4.61 9.53 12.06; Si46 4.61 9.76 10.24; Si50 3.08 12.41 10.19; C82 3.07 10.63 9.60; C85 1.54 13.32 9.61; C86 4.62 13.32 9.60; O223 3.50 11.89 14.47; H224 4.15 11.20 14.62; H225 3.65 12.52 15.19", "the path's end": "Si14 3.07 8.77 12.75; Si15 6.15 8.77 12.75; C30 4.62 9.63 12.12; Si46 4.61 9.74 10.25; Si50 3.07 12.43 10.20; C82 3.08 10.65 9.62; C85 1.54 13.32 9.59; C86 4.61 13.32 9.59; O223 3.06 12.40 11.86; H224 4.60 10.65 12.53; H225 2.85 13.22 12.31"}, "run_times": ["relaxations with the learned potential PET-MAD and D3(BJ) (222 atoms): 46 s on 8 vCPUs (AMD EPYC).", "r²SCAN+rVV10 relaxation in our DFT code, with the learned potential PET-MAD choosing the steps, 6 runs (222 to 225 atoms): 60 to 1,458 s each on 16 vCPUs (AMD EPYC, Intel Xeon).", "r²SCAN+rVV10 single point in our DFT code, with a search for lower electronic states, 8 runs (222 to 225 atoms): 210 to 886 s each on 16 vCPUs (AMD EPYC, Intel Xeon, Intel Xeon 6975P-C).", "search for the step's paths with the learned potential PET-MAD and D3(BJ), 2 runs (225 atoms): 6,349 to 7,077 s each on 16 vCPUs (AMD EPYC).", "r²SCAN+rVV10 relaxation of a molecule in our DFT code, with the learned potential PET-MAD choosing the steps (3 atoms): 17 s on 8 vCPUs (AMD EPYC).", "r²SCAN+rVV10 single point of a molecule in our DFT code, with a search for lower electronic states, 2 runs (3 atoms): 13 to 17 s each on 8 vCPUs (AMD EPYC).", "r²SCAN+rVV10 search for saddles and their ends in our DFT code, with the learned potential PET-MAD choosing the steps, 2 runs (225 atoms): 1,132 to 9,265 s each on 16 vCPUs (AMD EPYC).", "search for the lowest product with the learned potential PET-MAD and D3(BJ) (225 atoms): 539 s on 16 vCPUs (Intel Xeon).", "rev-vdW-DF2 single point of a molecule in our DFT code, with a search for lower electronic states (3 atoms): 9 s on 8 vCPUs (AMD EPYC).", "RPBE single point of a molecule in our DFT code, with a search for lower electronic states (3 atoms): 5 s on 8 vCPUs (AMD EPYC).", "HSE06-D3(BJ) single point of a molecule in our DFT code, with a search for lower electronic states (3 atoms): 10 s on 8 vCPUs (AMD EPYC).", "rev-vdW-DF2 single point in our DFT code, with a search for lower electronic states, 3 runs (222 to 225 atoms): 123 to 285 s each on 16 vCPUs (AMD EPYC, Intel Xeon).", "RPBE single point in our DFT code, with a search for lower electronic states, 3 runs (222 to 225 atoms): 124 to 179 s each on 16 vCPUs (AMD EPYC, Intel Xeon 6975P-C).", "HSE06-D3(BJ) single point in our DFT code, with a search for lower electronic states, 2 runs (222 to 225 atoms): 23 to 24 s each on one H200.", "r²SCAN+rVV10 single point in our DFT code, with a search for lower electronic states (222 atoms): 376 s on 60 vCPUs (AMD EPYC).", "r²SCAN+rVV10 single point in our DFT code, with a search for lower electronic states, 2 runs (225 atoms): 354 to 518 s each on 32 vCPUs (AMD EPYC, Intel Xeon).", "r²SCAN+rVV10 force constants by finite differences in our DFT code, 3 runs (222 to 225 atoms): 2,178 to 4,053 s each on 16 vCPUs (AMD EPYC, Intel Xeon 6975P-C).", "r²SCAN+rVV10 force constants by finite differences in our DFT code (3 atoms): 33 s on 8 vCPUs (AMD EPYC).", "HSE06-D3(BJ) single point in our DFT code, with a search for lower electronic states (225 atoms): 1,758 s on 16 vCPUs (Intel Xeon)."]}